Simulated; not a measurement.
{"formula": "AmPd2", "space_group": "Fd-3m", "property": "electric field gradients and quadrupole couplings", "method": {"name": "r²SCAN", "program": "our DFT code", "known_error": "In our tests on 74 crystals, none a known magnet or with a U, 83 quadrupole couplings lay typically 10% from the measured ones, but small ones can be far off, and in four salts with nearly degenerate d orbitals Fe's Mössbauer splittings were mostly 1.6 to 3 times too large."}, "notes": ["The gradients are for atoms at rest. Vzz is the tensor's principal value of largest size. A coupling is the size of eQVzz/h, for the isotope's tabulated quadrupole moment Q (Stone, IAEA, INDC(NDS)-0833, 2021).", "Spin–orbit coupling is left out, which can move the gradients at and beside Am. In our tests it moved some heavy elements' by next to nothing, and Bi's in Bi₂Se₃ by over half.", "The gradient at Pd is what is left of large parts that cancel. In our repeats of gradients over 0.3 × 10²¹ V/m² that passed our other checks, our DFT code's and VASP's sizes differed by over a quarter at 3 of 36 sites of Pd and 12 of 55 of Pt.", "The gradients are those of the magnetic state, whose order, uneven filling of the orbitals or slight distortion can give a site a gradient or an asymmetry that the structure's symmetry forbids. Where it makes a site's atoms differ, the largest is given. An NQR line leaves out the hyperfine field of that order, which would split it.", "The remaining notes are on the crystal's structure and ground state.", "One compound that might be among its lowest competing phases, Am₁₀Pd₂₁ (structure by analogy, space group C2/m, with 62 atoms in its primitive cell), went uncalculated, so the energy above the hull may be too low.", "Nearly all the compounds of Am from which the hull is built are copies of like elements' compounds, so a missing competing phase is likelier than usual.", "A partly filled 5f shell has several states in r²SCAN, and a calculation can end in one that is up to 0.1 eV per atom above the lowest, with another gap and another ranking of the magnetic orders. In our tests, r²SCAN's volumes for metals with moments on americium ran from 4 to 15% too large. In our tests against measurement, r²SCAN bound trivalent americium too weakly, by about 0.8 eV for each Am atom, and tetravalent by 0.4. So it can make americium divalent where it really isn't.", "The ground state's moments on americium are the spins alone, without the orbital moments that spin–orbit coupling brings. In trivalent americium, the usual kind, the orbital moment cancels the spin, so americium may really have no moment.", "DFT can miss strong correlation in the 5f bands of americium, so the real states at the Fermi level may be quite different.", "r²SCAN can give a metal moments that are too large, or that the real one lacks, and can choose the wrong order."], "caution": "The crystal's structure or ground state is in some doubt; see the notes after the results.", "structure": {"origin_choice": 2, "cell": {"a": 7.734}, "sites": [["Am", "8a", 0.125, 0.125, 0.125], ["Pd", "16d", 0.5, 0.5, 0.5]], "relaxed_in": "r²SCAN", "starting_structure": "a guess, made by putting other elements into another crystal's structure, with its cell estimated from like compounds, by learned potentials and a fit to DFT's volumes"}, "values": {"sites": {"Am": {"Vzz_1e21_V_per_m2": 0.0}, "Pd": {"Vzz_1e21_V_per_m2": -12.1, "asymmetry": 0.0, "Vzz_axis": "along ⟨111⟩", "isotope": "105Pd", "quadrupole_coupling_size_MHz": 193, "highest_NQR_line_MHz": 57.9}}}, "ground_state": {"method": "r²SCAN", "program": "our DFT code", "energy_above_hull_meV_per_atom": 0, "magnetic_order": "ferromagnetic"}, "notes_on_the_results": {"notes": ["Among the atoms of Pd, Vzz lies along 4 different directions.", "By Löwdin's projections, Pd's d orbitals hold 9.31 electrons, and dxy + dx²−y² − (dxz + dyz)/2 − dz² is +0.03, with z along the axis of Vzz. These counts move charge from anions to cations, so they compare only between sites with like neighbours, and to about 0.03 electron. A positive imbalance makes Vzz more positive, but uneven p orbitals, which aren't counted, often outweigh it.", "The remaining notes are on the crystal's structure and ground state.", "Spin–orbit coupling takes the ground state's density of states at the Fermi level from 0.72 to 1.48 per eV per atom. So large a change may come from a sharp peak, and is then unreliable."]}, "run_times": {"this_property": ["Our DFT code, r²SCAN single point with electric field gradients (6 atoms, 15×15×15 k-mesh, spin-polarised): 20 s on 16 vCPUs (AMD EPYC).", "Our DFT code, r²SCAN single point with electric field gradients (6 atoms, 12×12×12 k-mesh, spin-polarised): 88 s on 4 vCPUs (Intel Xeon).", "Our DFT code, r²SCAN single point (6 atoms, 9×9×9 k-mesh, spin-polarised): 46 s on 4 vCPUs (Intel Xeon).", "Together these used 14 vCPU-minutes."]}}